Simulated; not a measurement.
{"formula": "Y7In", "space_group": "Fm-3m", "property": "relaxed structure and formation energy", "method": {"name": "r²SCAN", "program": "dft", "known_error": "On alloys and other crystals with few anions or none in our tests, it missed measured formation enthalpies by 0.05 eV per atom and volumes by 1.5% on average. Its competing phases and elements may have used any of our builds. Put on one zero, their energies agreed within 0.13 meV per atom in nine of ten, but about one magnetic run in fifty ended in another state."}, "notes": ["A learned potential took the relaxation's first steps, and DFT finished it. No distortion of lower symmetry was looked for, except any that an order of spins or orbitals brings, so the crystal may be unstable against one.", "The hull is built from a list of measured and predicted phases of these elements, in the same method. Most of those were relaxed by a learned potential and then loosely by DFT, which in a few left the potential's cell as it was.", "In our tests the cohesive energies of 22 transition metals missed by 0.4 eV per atom on average, and a compound carries its elements' errors in proportion.", "The states at the Fermi level are averaged over about 0.1 eV.", "A label such as Y1 counts that element's sites, in the structure's order.", "The formation energy is relative to hcp Y (ferromagnetic in r²SCAN, unlike the real metal; the moments lower that metal by about 40 meV per Y atom) and tetragonal In.", "Our list of phases has no other structure of this formula, so none was compared."], "values": {"formation_energy_eV_per_atom": -0.074, "energy_above_hull_meV_per_atom": 112, "cohesive_energy_eV_per_atom": 3.98, "band_gap_eV": 0.0, "states_at_fermi_level_per_eV_per_atom": 0.62, "unenhanced_sommerfeld_coefficient_mJ_per_K2_per_mol_of_atoms": 1.45, "density_g_per_cm3": 4.86, "volume_Å3_per_atom": 31.46, "magnetic_order": "none", "dimensions_of_bonding": 3, "is_polar": false, "nearest_neighbours_Å": {"Y–In": 3.54, "Y–Y": 3.54}, "neighbours": {"Y1": "12 Y at 3.54 Å [cuboctahedron]", "Y2": "10 Y at 3.54 Å and 2 In at 3.54 Å [cuboctahedron]", "In": "12 Y at 3.54 Å [cuboctahedron]"}, "lowest_mixture_of_other_formulas": [{"formula": "Y", "share_of_atoms": 0.625}, {"formula": "Y2In", "space_group": "P6_3/mmc", "share_of_atoms": 0.375, "formation_energy_eV_per_atom": -0.495, "structure_is_from": "the Materials Project"}], "energy_above_that_mixture_meV_per_atom": 112}, "structure": {"cell": {"a": 10.022}, "sites": [["Y", "4a", 0, 0, 0], ["Y", "24d", 0, 0.25, 0.25], ["In", "4b", 0.5, 0.5, 0.5]], "relaxed_in": "r²SCAN", "before_relaxation": {"source": "a calculated one from the Alexandria database", "space_group": "Fm-3m", "cell": {"a": 9.972}, "sites": [["Y", "4a", 0, 0, 0], ["Y", "24d", 0, 0.25, 0.25], ["In", "4b", 0.5, 0.5, 0.5]]}}, "notes_on_the_results": {"notes": ["No lower state came from starting with parallel spins."]}, "run_times": {"relaxation_and_ground_state": ["The learned potential PET-MAD, first guess at the structure, which DFT may not use (8 atoms): 12 s on 4 vCPUs (AMD EPYC).", "r²SCAN single point, 5 runs (8 atoms): from 6 s (6×6×6 k-mesh, light settings) to 14 s (6×6×6 k-mesh, spin-polarised, light settings) on 4 vCPUs (AMD EPYC), summing to 50 s.", "r²SCAN relaxation (8 atoms, 6×6×6 k-mesh, 4 steps): 10 s on 4 vCPUs (AMD EPYC).", "r²SCAN single point with band energies (8 atoms, 6×6×6 k-mesh, bands at 45 k-points): 14 s on 4 vCPUs (AMD EPYC).", "Together these used 5.7 vCPU-minutes."]}}